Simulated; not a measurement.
{"formula": "Sr2Ni4ZnGe3", "space_group": "P-4m2", "property": "Bader charges", "method": {"name": "r²SCAN, with Bader's analysis of the density", "program": "our DFT code", "known_error": "In our tests on over 100 crystals, our DFT code's and VASP's mean charges of an element differed by 0.01 e in the median, and by about 0.3 e at most, in perchlorates, where our DFT code's match a calculation with all the electrons."}, "notes": ["Sites are numbered by element in the order of the structure's list, and are given only where an element's atoms differ by 0.05 e or more.", "A Bader charge is not an oxidation state: in a salt it's usually smaller, and in an alloy it also counts how the atoms share the space.", "Our own script averages the atoms' charges, and gives any maximum of the density on a bond between two like atoms of a non-metal or metalloid to those atoms.", "Electrons between the atoms, as in an electride, count as an atom's unless the density has a maximum there."], "values": {"mean_charges_e": {"Sr": 1.36, "Ni": -0.39, "Zn": 0.06, "Ge": -0.4}, "charges_of_unlike_sites_e": {"Ni1": -0.28, "Ni2": -0.29, "Ni3": -0.5}, "mean_basin_volumes_Å3": {"Sr": 17.1, "Ni": 15.8, "Zn": 15.4, "Ge": 19.7}}, "structure": {"cell": {"a": 4.219, "c": 9.672}, "sites": [["Sr", "2g", 0, 0.5, 0.2484], ["Ni", "1a", 0, 0, 0], ["Ni", "1b", 0.5, 0.5, 0], ["Ni", "2g", 0, 0.5, 0.6258], ["Zn", "1c", 0.5, 0.5, 0.5], ["Ge", "1d", 0, 0, 0.5], ["Ge", "2g", 0, 0.5, 0.8808]], "relaxed_in": "r²SCAN", "starting_structure": "a calculated one from the Alexandria database"}, "ground_state": {"method": "r²SCAN", "program": "our DFT code", "energy_above_hull_meV_per_atom": 52, "magnetic_order": "none"}, "run_times": {"this_property": ["Our DFT code, r²SCAN single point with Bader charges (10 atoms, 576 k-points): 63 s on 4 vCPUs (AMD EPYC)."]}}